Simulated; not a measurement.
{"formula": "BaAl2Ge2", "space_group": "Pnma", "property": "band gap", "method": {"name": "HSE06, without phonons or spin–orbit coupling", "program": "dft", "known_error": "In our tests HSE06 closed several narrow gaps, of up to 0.3 eV, and an optical one of 0.75 eV. A zero can also be false where the real crystal has a lower symmetry."}, "caution": "The crystal's structure or ground state is in some doubt; see the notes after the results.", "values": {"band_gap_eV": 0.0}, "structure": {"cell": {"a": 10.271, "b": 4.272, "c": 10.99}, "sites": [["Ba", "4c", 0.2484, 0.25, 0.1752], ["Al", "4c", 0.0411, 0.25, 0.8833], ["Al", "4c", 0.1003, 0.25, 0.4528], ["Ge", "4c", 0.3527, 0.25, 0.4594], ["Ge", "4c", 0.4769, 0.25, 0.843]], "relaxed_in": "r²SCAN", "starting_structure": "a measured one from the Crystallography Open Database"}, "ground_state": {"method": "r²SCAN", "program": "dft", "energy_above_hull_meV_per_atom": 0, "band_gap_eV": 0.0, "magnetic_order": "none"}, "notes_on_the_results": {"notes": ["The valence and conduction bands overlap, by at least 0.10 eV.", "The remaining notes are on the crystal's structure and ground state.", "The ground state's bands, in r²SCAN, touch or overlap only slightly, and that functional can close a real gap."]}, "run_times": {"this_property": ["HSE06 single point with band energies (20 atoms, 32 k-points, bands at 3 k-points): 25 s on 32 vCPUs (AMD EPYC)."]}}